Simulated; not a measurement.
{"formula": "Be", "space_group": "P6_3/mmc", "property": "relaxed structure and ground state", "method": {"name": "PBEsol", "program": "dft", "in_general": "The crystal is relaxed with density functional theory in a plane-wave PAW code, using PBEsol, a GGA functional, with spin. DFT starts from a learned potential's guess (PET-MAD or PET-OMat) where that lies near the starting structure, and from the starting structure too where the guess goes far. A few collinear magnetic orders are tried wherever a moment survives, and the relaxation keeps the starting symmetry unless such an order lowers it. All this is at 0 K, for perfectly ordered crystals, without zero-point energy, spin–orbit coupling, a Hubbard U or long-range dispersion forces."}, "structure": {"cell": {"a": 2.254, "c": 3.56}, "sites": [["Be", "2c", "1/3", "2/3", 0.25]], "relaxed_in": "PBEsol", "starting_structure": "a measured one from the Crystallography Open Database", "before_relaxation": {"space_group": "P6_3/mmc", "cell": {"a": 2.285, "c": 3.584}, "sites": [["Be", "2c", "1/3", "2/3", 0.25]]}}, "values": {"volume_Å3_per_atom": 7.83, "density_g_per_cm3": 1.91, "formation_energy_eV_per_atom": 0.0, "band_gap_eV": 0.0, "magnetic_order": "none"}, "measured": ["Measured at an unlisted temperature: a = 2.285 Å and c = 3.584 Å (Acta Crystallographica, Section B 40, 169, 1984; COD 9017314). The relaxed volume is 3.4% smaller."], "notes_on_the_results": {"notes": ["Relaxed Be: space group P6_3/mmc, 2 atoms in the primitive cell, 7.83 Å³ per atom, 1.91 g/cm³", "Neighbours: Be has 12 Be (6 at 2.21 and 6 at 2.25 Å) [anticuboctahedron].", "Formation energy: 0.000 eV per atom, from hcp Be (space group P6_3/mmc).", "Magnetism: no moments survive from a start with parallel spins.", "Band gap (PBEsol): none, so it is a metal. The density of states at the Fermi level, averaged over about 0.1 eV, is 0.06 per eV per atom."]}, "run_times": {"this_calculation": ["PBEsol single point (2 atoms, 700 k-points, spin-polarised): 1 s on 4 vCPUs (AMD EPYC).", "PBEsol relaxation, 2 runs (2 atoms): 3 s (6,776 k-points, 5 steps) and 8 s (15,979 k-points, 4 steps) on 4 vCPUs.", "PBEsol single point with band energies (2 atoms, 3,179 k-points, bands at 870 k-points): 3 s on 4 vCPUs (Intel Xeon).", "Together these used 60 vCPU-seconds."]}}